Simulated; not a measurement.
{"formula": "NiSbTe", "space_group": "P2_1/c", "property": "orbital make-up of the electronic states", "method": {"name": "r²SCAN, with Löwdin's projections of the states", "program": "our DFT code", "known_error": "In our tests on 61 crystals, our DFT code and VASP agreed within 0.05 eV on a centre and 1 point on a share nine times in ten, but another choice of orbitals often changes a share by 10 to 60% of itself, and typically moves a centre by 0.1 eV, or by 0.3 for an early metal's d and 0.7 for a metal's p."}, "notes": ["Our DFT code projects the states on free atoms' orbitals, made orthogonal by Löwdin's method, and our own script averages over energy, so counts and shares are approximate.", "A shell's centre is the mean energy of the middle 80% of its filled states, over all its element's atoms, and its marks are the means around their 10% and 90% points. Its count includes its share of the bonds, so a formally empty shell has one too.", "Energies are from the Fermi level, and states are counted down to −12 eV, or −17 for Sb 5s, Sb 5p, Te 5s and Te 5p. A shell may have gaps between its marks, so its centre is a mean and needn't be a level. Weight in a distant band can pull a mark far out, and the centre too.", "Densities of states are of both spins, and are converged to about 5%, except beside narrow peaks and in dips. Those at the Fermi level are averaged over about 0.1 eV, so beside a steep edge they take in its tail.", "The rest of the states lies in shells that aren't named, such as most elements' outer s, or in no orbital, as between the atoms. Most metals' empty p shells aren't projected on, so their neighbours' counts and shares take in part of that weight.", "These states are calculated without spin–orbit coupling, which would split Sb 5p and Te 5p."], "values": {"filled_shells": {"Ni 3d": {"electrons_per_atom": 8.9, "centre_eV": -2.44, "lower_mark_eV": -3.8, "upper_mark_eV": -1.4}, "Sb 5s": {"electrons_per_atom": 1.8, "centre_eV": -9.51, "lower_mark_eV": -11.8, "upper_mark_eV": -4.2}, "Sb 5p": {"electrons_per_atom": 3.2, "centre_eV": -3.63, "lower_mark_eV": -7.4, "upper_mark_eV": -1.2}, "Te 5s": {"electrons_per_atom": 1.9, "centre_eV": -12.05, "lower_mark_eV": -13.4, "upper_mark_eV": -7.1}, "Te 5p": {"electrons_per_atom": 4.2, "centre_eV": -3.88, "lower_mark_eV": -6.7, "upper_mark_eV": -1.3}}, "states_at_the_fermi_level_per_eV_per_atom": 0.56, "mean_states_per_eV_per_atom_in_ranges_from_the_fermi_level": {"−1.5 to 0 eV": 0.4, "−0.3 to 0 eV": 0.53, "0 to 0.3 eV": 0.52, "0 to 1.5 eV": 0.53}, "shares_at_the_fermi_level_percent": {"Ni 3d": 40, "Te 5p": 24, "Sb 5p": 23, "Sb 5s": 6, "Te 5s": 3, "the rest": 4}, "states_at_the_fermi_level_per_eV_per_atom_of_its_element": {"Ni 3d": 0.67, "Sb 5s": 0.097, "Sb 5p": 0.38, "Te 5s": 0.047, "Te 5p": 0.4}}, "structure": {"cell": {"a": 6.615, "b": 6.316, "c": 6.609, "beta": 106.72}, "sites": [["Ni", "4e", 0.2501, 0.0022, 0.2472], ["Sb", "4e", 0.3664, 0.1383, 0.6345], ["Te", "4e", 0.1434, 0.6354, 0.357]], "relaxed_in": "r²SCAN", "starting_structure": "a calculated one from the Alexandria database"}, "ground_state": {"method": "r²SCAN", "program": "our DFT code", "energy_above_hull_meV_per_atom": 26, "magnetic_order": "none"}, "notes_on_the_results": {"notes": ["Within 1.5 eV of the Fermi level the density of states, per eV and atom and averaged over about 0.1 eV, is highest (0.64) at the lower end of that range. Within 1.5 eV of the Fermi level it is lowest (0.22) at −0.90 eV."]}, "run_times": {"this_property": ["Our DFT code, r²SCAN single point with density of states (12 atoms, 6×6×6 k-mesh, 11×11×11 k-mesh for the density of states): 79 s on 16 vCPUs (Intel Xeon)."]}}